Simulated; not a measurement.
{"fragment": "Pt(MeCp)(CH3)3", "formula": "PtC9H16", "abbreviations": {"MeCp": "methylcyclopentadienyl, C6H7"}, "face": "Pt(111)", "about": "Part of a network of reactions for the thermal atomic layer deposition of Pt on itself. The slab was cut from the crystal at rev-vdW-DF2's lattice (a = 3.954 Å), and is 6.8 Å thick, with its lowest 50% of atoms held. In rev-vdW-DF2's tests of this slab with Cl, CO and an adatom, a finer k-mesh than the energies' moved an energy of adsorption by up to 0.02 eV (1.5%), a wider cell (where the site was the same) by 0.03 eV (1.7%), and more held layers by 0.04 eV (2.7%), where the percentages are of those energies' mean size.", "method": "Plane-wave PAW DFT. rev-vdW-DF2 made the structures and vibrations, from starts that learned potentials proposed, and r²SCAN+rVV10, optB88-vdW and RPBE are single points on those structures. optB88-vdW is close kin to rev-vdW-DF2, so their agreement shows little, and RPBE has no dispersion, so it binds large fragments too weakly. A star marks what is adsorbed. Each fragment is alone in its cell on a clean face, where a film that grows is crowded and rough. Energies are electronic, with no zero-point energy unless they say so. The slab is Pt100, with its lowest 50 atoms held, in a cell of 1.69 nm² by 27.5 Å, with a dipole correction. Its k-mesh is 2×2 shifted for structures and 2×2 shifted for energies, which are extrapolated from a Gaussian smearing of 0.2 eV. Each energy had a search for lower electronic states. rev-vdW-DF2's also tested for a magnet, and the other methods have spin only where it found one. Free molecules and solids were relaxed in rev-vdW-DF2 too, in cells and meshes of their own, and each method has one cutoff for them and the slab. Atoms count as bonded within 1.22 times the sum of their covalent radii plus 0.1 Å, and hollows of different stacking aren't told apart. Wavenumbers are with the slab held still, so by the reduced mass the stretch of a bond to one of its atoms is too low, by up to about half where that atom is much the lighter.", "search": "The learned potential PET-MAD relaxed 112 starts, which were made by bringing the free molecule down onto the face, so a form that lies behind a barrier isn't among them. It then tried 96 changes to the lowest. Another learned potential relaxed 144 more starts. DFT relaxed 4 of the proposed structures. Its metal stayed off the slab. ", "known_errors": ["Against 9 binding energies of H, O and small molecules on Ru, Rh and Ir, derived from measurements, the mean absolute error was 0.33 eV (29% of the mean size) in rev-vdW-DF2, 0.49 (43%) in r²SCAN+rVV10, 0.33 (29%) in optB88-vdW and 0.29 (25%) in RPBE. In rev-vdW-DF2, all of them were too strong. RPBE's error is mostly that of NH₃ and two alkanes, which it binds too weakly or not at all. In rev-vdW-DF2, 7 differences between them of over 0.2 eV (0.61 on average) were 25% off, and 100% had the right sign. So rev-vdW-DF2 missed our pass mark (0.2 eV and 25%, with differences under 50% off and 85% right in sign). Trends between faces are barely tested. No measured case had a halogen, a precursor or a large ligand, or was on Mo or a compound.", "In all 26 whole reactions that were checked against tabulated enthalpies (of metal halides, carbonyls and RuO₄), all four methods put the way from the gaseous precursor to the film too far uphill, by a mean 1.6 to 1.9 eV a molecule (47% to 57% of the mean size). Their spread doesn't show this error, and how it's shared among the steps is unknown.", "A random 75 early fragments were searched again, about three times as hard and from another seed. In rev-vdW-DF2 that found a state over 0.1 eV lower (3% of a mean formation energy) in 6 of them, by at most 0.8 eV. The larger ones among them had had about 50 to 65 starts on PET-MAD, where later ones have 112."], "adsorption_energy_eV": {"reaction": "Pt(MeCp)(CH3)3(g) → Pt(MeCp)(CH3)3*", "rev-vdW-DF2": -1.46, "r²SCAN+rVV10": -1.87, "optB88-vdW": -1.49, "RPBE": 0.25, "range": "2.12 eV, 167% of their mean size (0.41 eV without RPBE)", "signs": "differ, but only by RPBE's"}, "formation_energy_eV": {"reaction": "Pt(solid) + 9 CH4(g) → Pt(MeCp)(CH3)3* + 10 H2(g)", "rev-vdW-DF2": 8.32, "r²SCAN+rVV10": 8.93, "optB88-vdW": 8.25, "RPBE": 10.99, "range": "2.74 eV, 30% of their mean size (0.68 eV without RPBE)", "signs": "agree"}, "desorption": {"about": "Whole, by detailed balance with an ideal gas, assuming that every collision sticks with no barrier, on 15 sites a nm². It may react sooner. The adsorbate's atoms vibrate harmonically on a rigid slab, with imaginary modes and those under 50 cm⁻¹ raised to that, which understates the entropy of what is loosely bound.", "°C": [200, 300, 400], "rev-vdW-DF2_zero_point_change_on_adsorbing_eV": -0.04, "free_energy_of_adsorption_at_10_Pa_eV": {"rev-vdW-DF2": [-0.03, 0.27, 0.57], "r²SCAN+rVV10": [-0.43, -0.13, 0.17], "optB88-vdW": [-0.05, 0.25, 0.54]}, "log10_rate_constant_per_s": {"rev-vdW-DF2": [3.3, 6.0, 7.8], "r²SCAN+rVV10": [-0.9, 2.5, 4.8], "optB88-vdW": [3.1, 5.8, 7.6], "range": [4.2, 3.5, 3.0]}, "unbound_at_this_structure_or_too_weakly_bound_for_a_rate_in": ["RPBE"]}, "in_rev-vdW-DF2": {"bonded": "C to 1 Pt (×3)", "bonds_to_the_slab_Å": {"C21–Pt(s)": [2.16], "C23–Pt(s)": [2.13], "C25–Pt(s)": [2.16]}, "own_bonds_Å": {"Pt1–C2": 2.05, "Pt1–C6": 2.06, "Pt1–C10": 2.04, "Pt1–C18": 2.4, "C14–C18": 1.49, "Pt1–C19": 2.27, "C18–C19": 1.41, "C19–C21": 1.48, "C21–C23": 1.51, "C18–C25": 1.48, "C23–C25": 1.51}, "bader_charge_e": 0.37, "bader_charges_e": {"Pt1": 0.48, "C2": -0.05, "C6": -0.11, "C10": -0.04, "C14": 0.02, "C18": -0.05, "C19": -0.1, "C21": -0.1, "C23": -0.11, "C25": -0.06}, "work_function_eV": {"clean": 5.94, "with_it": 4.38}, "d_band_centre_of_the_bonded_atoms_when_clean_eV": -2.17, "largest_move_of_a_slab_atom_Å": 0.15, "wavenumbers_cm-1": "24 29 39 64 73 100 108 111 128 131 156 161 173 180 195 200 238 320 333 376 410 512 533 542 553 585 593 734 774 798 815 817 827 851 858 862 871 885 893 923 941 977 993 1008 1136 1189 1201 1210 1220 1246 1257 1284 1349 1393 1396 1399 1406 1407 1415 1420 1422 1459 2828 2867 2926 2942 2945 2964 2992 3010 3019 3022 3030 3038 3041 3056 3062 3102", "poses_and_their_eV_above_it_on_the_structures_mesh": [["C to 1 Pt (×3)", 0.0], ["C to 1 Pt (×3)", 0.03]], "structure_Å": "Pt1 0.00 0.00 4.53; C2 -0.75 1.43 5.80; H3 -0.31 1.37 6.80; H4 -0.51 2.40 5.33; H5 -1.84 1.28 5.85; C6 1.77 0.30 5.55; H7 1.68 0.14 6.64; H8 2.13 1.32 5.36; H9 2.48 -0.43 5.13; C10 -0.58 -1.41 5.89; H11 -0.11 -2.35 5.57; H12 -0.24 -1.14 6.90; H13 -1.67 -1.49 5.85; C14 -3.13 0.37 3.31; H15 -3.24 1.32 3.86; H16 -3.48 -0.46 3.94; H17 -3.79 0.44 2.43; C18 -1.72 0.16 2.87; C19 -1.04 -1.06 2.82; H20 -1.48 -2.03 3.05; C21 0.28 -0.89 2.17; H22 1.13 -1.53 2.46; C23 0.49 0.61 2.04; H24 1.34 1.08 2.59; C25 -0.89 1.19 2.19; H26 -0.99 2.23 2.51; Pt(s) -0.04 -1.43 0.10; Pt(s) 1.28 1.06 0.12; Pt(s) -1.52 1.16 0.12"}, "run_times": ["a search for a fragment's poses with the learned potential PET-MAD (126 atoms): 1,282 s on 16 vCPUs (Intel Xeon).", "relaxations with a learned potential, and not DFT (126 atoms): 39 s on one shared H100.", "rev-vdW-DF2 relaxation of a slab, 5 runs (100 to 126 atoms): 124 to 2,395 s each on 16 vCPUs (AMD EPYC, Intel Xeon).", "rev-vdW-DF2 single point on a slab, with a search for lower electronic states, 3 runs (100 to 126 atoms): 143 to 1,275 s each on 16 vCPUs (AMD EPYC, Intel Xeon).", "r²SCAN+rVV10 single point on a slab, with a search for lower electronic states, 2 runs (100 to 126 atoms): 306 to 453 s each on 16 vCPUs (AMD EPYC).", "optB88-vdW single point on a slab, with a search for lower electronic states, 2 runs (100 to 126 atoms): 60 to 123 s each on 16 vCPUs (AMD EPYC).", "RPBE single point on a slab, with a search for lower electronic states, 2 runs (100 to 126 atoms): 115 to 179 s each on 16 vCPUs (Intel Xeon).", "rev-vdW-DF2 force constants of an adsorbate by finite differences in the DFT code, 5 runs (126 atoms): 1,025 to 3,171 s each on 16 vCPUs (AMD EPYC, Intel Xeon)."]}